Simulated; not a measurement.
{"formula": "AlMoO(PO4)2", "space_group": "P4/ncc", "property": "band gap", "method": {"name": "HSE06, without phonons or spin–orbit coupling", "program": "dft", "known_error": "In our one test on a magnet of a 4d or 5d metal HSE06's gap was about 2 eV wider than the measured one, and in 44 magnetic insulators of 3d metals it missed by 0.7 eV on average."}, "notes": ["Excitations within a partly filled d shell can absorb light far below this gap.", "An atomic sphere holds only a third to three quarters of a 4d or 5d ion's spin.", "The remaining notes are on the crystal's structure and ground state.", "The gap in r²SCAN+U may be too narrow, but a U on Mo or W can also open a gap in a crystal that is really a metal.", "r²SCAN+U can choose the wrong magnetic order, or give one to a crystal that really has none.", "A U can give moments to a compound with one d electron that really has none, as it does the metal SrVO₃, and VO₂, whose ions really pair."], "caution": "Some of these results are doubtful; see the notes after them.", "values": {"band_gap_eV": 3.47, "gap_type": "indirect, but nearly direct", "valence_top_at": "M", "conduction_bottom_at": "Γ", "least_direct_gap_eV": 3.49, "least_direct_gap_at": "Γ", "sizes_of_the_largest_moments_within_atomic_spheres_μB": {"Mo": 0.42}}, "structure": {"origin_choice": 2, "cell": {"a": 8.809, "c": 8.715}, "sites": [["Al", "4b", 0.75, 0.25, 0], ["Mo", "4c", 0.25, 0.25, 0.17], ["P", "8f", 0.0651, 0.9349, 0.25], ["O", "4c", 0.25, 0.25, 0.4783], ["O", "16g", 0.0849, 0.1066, 0.2257], ["O", "16g", 0.1173, 0.6519, 0.6086]], "relaxed_in": "r²SCAN+U (U = 2.7 eV on Mo)", "starting_structure": "a measured one from the Crystallography Open Database"}, "ground_state": {"method": "r²SCAN+U", "program": "dft", "energy_above_hull_meV_per_atom": 0, "band_gap_eV": 3.11, "magnetic_order": "antiferromagnetic"}, "notes_on_the_results": {"notes": ["HSE06 can hold up moments and open a false gap in a compound of a 4d or 5d metal that is really a metal, as many ruthenates and molybdates are."]}, "run_times": {"this_property": ["HSE06 single point with band energies, 2 runs (52 atoms, 3×3×3 k-mesh, bands at 2 k-points, spin-polarised): 7.9 to 9.6 min each on 32 vCPUs.", "PBEsol+U single point, 2 runs (52 atoms, 4 k-points, spin-polarised): 37 to 45 s each on 4 vCPUs (Intel Xeon).", "PBEsol+U search for the lowest filling of the orbitals (52 atoms, 4 k-points, spin-polarised, light settings): 54 s on 4 vCPUs (Intel Xeon).", "Together these used 9.5 vCPU-hours."]}}